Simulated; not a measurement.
{"material": "amorphous Ga₀.₈Ho₀.₂O₁.₅ on GaN", "family": "amorphous insulators on GaN and silicon carbide", "design": {"channel": "GaN", "host": "Ga", "guest": "Ho", "share": 0.2, "nitrogen": 0}, "what": "one periodic stack of amorphous Ga₀.₈Ho₀.₂O₁.₅ and GaN(0001), with two interfaces", "formula": "Ga160Ho10H18N120O84", "method": "Quenched from the melt with the learned potential PET-MAD, and partly relaxed in r²SCAN (our DFT code) with the channel's inner planes held. The barriers use this stack's line-up, HSE06 edges for the channel, and dielectric-dependent PBE0 edges for the vibrating glass. The channel is two mirrored halves, whose backs are capped with hydrogen and face each other across a gap.", "check_against_measurements": {"summary": "Barriers for holes were compared with 18 photoemission values from three groups, mostly of simple oxides on GaN. A change of insulator within one group's values was 0.63 eV off, against 1.03 eV for predicting no change, but among the metal oxides alone it was hardly better than predicting no change. Barriers for electrons failed the same check (1.6 eV off, no better than no change), and oxynitrides, the interface's own dipole and the other properties are unchecked.", "properties": {"barrier for holes": {"bar": "missed, with an error in a change of 0.63 eV, where 0.5 was allowed and predicting no change gives 1.03", "least_change_taken_as_resolved": "0.65 eV"}}, "failed": {"barrier for electrons": "an error in a change of 1.63 eV, against a bar of 0.50 and 1.60 for predicting no change"}}, "known_limit": "Against 12 measured cases on GaN and SiC, ten of this method's conduction edges were within about 0.8 eV, as often high as low. MgO's was about 3 eV too low, and that of an oxide of Al and Ti 1.5 eV too high. So a change in the barrier for electrons between insulators was no better than predicting none. Where our DFT code holds a lanthanide's 4f shell in the core, it uses pslibrary's PAW files with an added f projector. That projector was set by agreement with VASP, so a repeat in VASP isn't wholly independent.", "caveats": ["The learned potential treated Ho as Y. DFT has Ho with its 4f shell in the core, so the edges leave out any 4f levels.", "By our own rule, a cell is partly crystallised if its cations' strongest Bragg peak is over half a perfect crystal's. Glassy ones have 0.15 to 0.4 of it, and some lie between.", "The hybrid's gaps of these glasses can miss those of real films by about 2 eV either way. Silica's is 9.9 eV against a measured 8.9 (Afanas'ev and Stesmans, 2000), and MgO's barriers on GaN are 2.3 eV for holes and 0.1 for electrons, against a measured 1.2 and 2.8 (Supardan and colleagues, 2019)."], "against_photoemission": "This very pair wasn't compared. In the check's Ga₂O₃ on GaN, the insulator's conduction edge over the channel's valence edge is 0.38 eV below one group's measured value, and the barrier for holes is within 0.1 eV of one group's measured value. This design may miss by another amount.", "quench_ps": 13.8, "partly_crystallised": false, "strongest_bragg_peak_of_the_cations": 0.206, "barriers_ev": {"electrons": 0.473, "holes": 1.447}, "r2scan_gap_at_one_k_point_ev": 2.416, "largest_force_left_ev_angstrom": 0.047, "structure_from_learned_potential": {"lattice_angstrom": [[9.567, 5.524, 0.0], [-9.567, 5.524, 0.0], [0.0, 0.0, 46.819]], "sites_fractional": [["Ga", 0.0018, 0.4978, 0.5988], ["Ga", 0.1726, 0.8349, 0.6003], ["Ga", 0.0027, 0.0047, 0.5995], ["Ga", 0.1692, 0.333, 0.6003], ["Ga", 0.3368, 0.6646, 0.5986], ["Ga", 0.3315, 0.1663, 0.6009], ["Ga", 0.503, 0.4986, 0.5974], ["Ga", 0.6719, 0.8334, 0.5981], ["Ga", 0.5007, 0.9923, 0.6012], ["Ga", 0.6685, 0.3293, 0.5981], ["Ga", 0.834, 0.6641, 0.5975], ["Ga", 0.8337, 0.1625, 0.5987], ["N", 0.1691, 0.6663, 0.5861], ["N", 0.3376, 0.0011, 0.5866], ["N", 0.1684, 0.1677, 0.5854], ["N", 0.3352, 0.4979, 0.5853], ["N", 0.5024, 0.8304, 0.5852], ["N", 0.5012, 0.3296, 0.5858], ["N", 0.6686, 0.6657, 0.5845], ["N", 0.8366, 0.9999, 0.5847], ["N", 0.6649, 0.161, 0.586], ["N", 0.8352, 0.4975, 0.5848], ["N", 0.0034, 0.8349, 0.5868], ["N", 0.0019, 0.3307, 0.5857], ["Ga", 0.167, 0.6669, 0.5441], ["Ga", 0.3343, 0.0005, 0.5447], ["Ga", 0.1671, 0.167, 0.5441], ["Ga", 0.333, 0.4994, 0.5437], ["Ga", 0.5003, 0.8335, 0.5438], ["Ga", 0.4996, 0.332, 0.5439], ["Ga", 0.6668, 0.6668, 0.5433], ["Ga", 0.8341, 0.0002, 0.5435], ["Ga", 0.6659, 0.1651, 0.5441], ["Ga", 0.8337, 0.4995, 0.5434], ["Ga", 0.0011, 0.8342, 0.5444], ["Ga", 0.0006, 0.3327, 0.5441], ["N", 0.0, 0.5, 0.5301], ["N", 0.1667, 0.8333, 0.5301], ["N", 0.0, 0.0, 0.5301], ["N", 0.1667, 0.3333, 0.5301], ["N", 0.3333, 0.6667, 0.5301], ["N", 0.3333, 0.1667, 0.5301], ["N", 0.5, 0.5, 0.5301], ["N", 0.6667, 0.8333, 0.5301], ["N", 0.5, 0.0, 0.5301], ["N", 0.6667, 0.3333, 0.5301], ["N", 0.8333, 0.6667, 0.5301], ["N", 0.8333, 0.1667, 0.5301], ["Ga", 0.0, 0.5, 0.4883], ["Ga", 0.1667, 0.8333, 0.4883], ["Ga", 0.0, 0.0, 0.4883], ["Ga", 0.1667, 0.3333, 0.4883], ["Ga", 0.3333, 0.6667, 0.4883], ["Ga", 0.3333, 0.1667, 0.4883], ["Ga", 0.5, 0.5, 0.4883], ["Ga", 0.6667, 0.8333, 0.4883], ["Ga", 0.5, 0.0, 0.4883], ["Ga", 0.6667, 0.3333, 0.4883], ["Ga", 0.8333, 0.6667, 0.4883], ["Ga", 0.8333, 0.1667, 0.4883], ["N", 0.1667, 0.6667, 0.4747], ["N", 0.3333, 1.0, 0.4747], ["N", 0.1667, 0.1667, 0.4747], ["N", 0.3333, 0.5, 0.4747], ["N", 0.5, 0.8333, 0.4747], ["N", 0.5, 0.3333, 0.4747], ["N", 0.6667, 0.6667, 0.4747], ["N", 0.8333, 1.0, 0.4747], ["N", 0.6667, 0.1667, 0.4747], ["N", 0.8333, 0.5, 0.4747], ["N", 0.0, 0.8333, 0.4747], ["N", 1.0, 0.3333, 0.4747], ["Ga", 0.1667, 0.6667, 0.4329], ["Ga", 0.3333, 1.0, 0.4329], ["Ga", 0.1667, 0.1667, 0.4329], ["Ga", 0.3333, 0.5, 0.4329], ["Ga", 0.5, 0.8333, 0.4329], ["Ga", 0.5, 0.3333, 0.4329], ["Ga", 0.6667, 0.6667, 0.4329], ["Ga", 0.8333, 1.0, 0.4329], ["Ga", 0.6667, 0.1667, 0.4329], ["Ga", 0.8333, 0.5, 0.4329], ["Ga", 0.0, 0.8333, 0.4329], ["Ga", 1.0, 0.3333, 0.4329], ["N", 0.0, 0.5, 0.4192], ["N", 0.1667, 0.8333, 0.4192], ["N", 0.0, 0.0, 0.4192], ["N", 0.1667, 0.3333, 0.4192], ["N", 0.3333, 0.6667, 0.4192], ["N", 0.3333, 0.1667, 0.4192], ["N", 0.5, 0.5, 0.4192], ["N", 0.6667, 0.8333, 0.4192], ["N", 0.5, 0.0, 0.4192], ["N", 0.6667, 0.3333, 0.4192], ["N", 0.8333, 0.6667, 0.4192], ["N", 0.8333, 0.1667, 0.4192], ["Ga", 0.0, 0.5, 0.3774], ["Ga", 0.1667, 0.8333, 0.3774], ["Ga", 0.0, 0.0, 0.3774], ["Ga", 0.1667, 0.3333, 0.3774], ["Ga", 0.3333, 0.6667, 0.3774], ["Ga", 0.3333, 0.1667, 0.3774], ["Ga", 0.5, 0.5, 0.3774], ["Ga", 0.6667, 0.8333, 0.3774], ["Ga", 0.5, 0.0, 0.3774], ["Ga", 0.6667, 0.3333, 0.3774], ["Ga", 0.8333, 0.6667, 0.3774], ["Ga", 0.8333, 0.1667, 0.3774], ["N", 0.1667, 0.6667, 0.3637], ["N", 0.3333, 1.0, 0.3637], ["N", 0.1667, 0.1667, 0.3637], ["N", 0.3333, 0.5, 0.3637], ["N", 0.5, 0.8333, 0.3637], ["N", 0.5, 0.3333, 0.3637], ["N", 0.6667, 0.6667, 0.3637], ["N", 0.8333, 1.0, 0.3637], ["N", 0.6667, 0.1667, 0.3637], ["N", 0.8333, 0.5, 0.3637], ["N", 0.0, 0.8333, 0.3637], ["N", 1.0, 0.3333, 0.3637], ["H", 0.3333, 1.0, 0.3419], ["H", 0.1667, 0.1667, 0.3419], ["H", 0.3333, 0.5, 0.3419], ["H", 0.5, 0.8333, 0.3419], ["H", 0.6667, 0.6667, 0.3419], ["H", 0.6667, 0.1667, 0.3419], ["H", 0.8333, 0.5, 0.3419], ["H", 0.0, 0.8333, 0.3419], ["H", 1.0, 0.3333, 0.3419], ["Ga", 0.9985, 0.4973, 0.9985], ["Ga", 0.1619, 0.836, 0.9997], ["Ga", 0.9961, 0.9982, 0.0009], ["Ga", 0.1641, 0.334, 0.999], ["Ga", 0.3355, 0.6719, 0.9988], ["Ga", 0.3332, 0.1656, 0.0069], ["Ga", 0.4896, 0.498, 0.9971], ["Ga", 0.6686, 0.8322, 0.0006], ["Ga", 0.5037, 0.0023, 0.9993], ["Ga", 0.6686, 0.3336, 0.9989], ["Ga", 0.8286, 0.6628, 0.0001], ["Ga", 0.8325, 0.1663, 0.9998], ["N", 0.1661, 0.668, 0.0126], ["N", 0.3344, 0.9995, 0.0139], ["N", 0.1651, 0.1657, 0.0136], ["N", 0.3285, 0.5009, 0.0127], ["N", 0.5021, 0.8339, 0.0138], ["N", 0.4998, 0.3355, 0.0127], ["N", 0.6587, 0.6601, 0.0133], ["N", 0.8315, 0.0002, 0.0144], ["N", 0.668, 0.1695, 0.0138], ["N", 0.8337, 0.5001, 0.0135], ["N", 0.9935, 0.8317, 0.0142], ["N", 0.0001, 0.333, 0.0138], ["Ga", 0.1666, 0.6661, 0.0545], ["Ga", 0.3337, 0.998, 0.056], ["Ga", 0.1649, 0.1667, 0.0561], ["Ga", 0.3331, 0.5007, 0.0547], ["Ga", 0.5002, 0.833, 0.0552], ["Ga", 0.5025, 0.3361, 0.0555], ["Ga", 0.6654, 0.6657, 0.055], ["Ga", 0.8325, 0.0001, 0.0557], ["Ga", 0.6672, 0.1672, 0.0551], ["Ga", 0.8342, 0.5002, 0.055], ["Ga", 0.999, 0.8327, 0.0555], ["Ga", 0.9999, 0.3337, 0.0551], ["N", 0.0, 0.5, 0.0691], ["N", 0.1667, 0.8333, 0.0691], ["N", 0.0, 0.0, 0.0691], ["N", 0.1667, 0.3333, 0.0691], ["N", 0.3333, 0.6667, 0.0691], ["N", 0.3333, 0.1667, 0.0691], ["N", 0.5, 0.5, 0.0691], ["N", 0.6667, 0.8333, 0.0691], ["N", 0.5, 0.0, 0.0691], ["N", 0.6667, 0.3333, 0.0691], ["N", 0.8333, 0.6667, 0.0691], ["N", 0.8333, 0.1667, 0.0691], ["Ga", 0.0, 0.5, 0.1109], ["Ga", 0.1667, 0.8333, 0.1109], ["Ga", 0.0, 0.0, 0.1109], ["Ga", 0.1667, 0.3333, 0.1109], ["Ga", 0.3333, 0.6667, 0.1109], ["Ga", 0.3333, 0.1667, 0.1109], ["Ga", 0.5, 0.5, 0.1109], ["Ga", 0.6667, 0.8333, 0.1109], ["Ga", 0.5, 0.0, 0.1109], ["Ga", 0.6667, 0.3333, 0.1109], ["Ga", 0.8333, 0.6667, 0.1109], ["Ga", 0.8333, 0.1667, 0.1109], ["N", 0.1667, 0.6667, 0.1246], ["N", 0.3333, 1.0, 0.1246], ["N", 0.1667, 0.1667, 0.1246], ["N", 0.3333, 0.5, 0.1246], ["N", 0.5, 0.8333, 0.1246], ["N", 0.5, 0.3333, 0.1246], ["N", 0.6667, 0.6667, 0.1246], ["N", 0.8333, 1.0, 0.1246], ["N", 0.6667, 0.1667, 0.1246], ["N", 0.8333, 0.5, 0.1246], ["N", 0.0, 0.8333, 0.1246], ["N", 1.0, 0.3333, 0.1246], ["Ga", 0.1667, 0.6667, 0.1664], ["Ga", 0.3333, 1.0, 0.1664], ["Ga", 0.1667, 0.1667, 0.1664], ["Ga", 0.3333, 0.5, 0.1664], ["Ga", 0.5, 0.8333, 0.1664], ["Ga", 0.5, 0.3333, 0.1664], ["Ga", 0.6667, 0.6667, 0.1664], ["Ga", 0.8333, 1.0, 0.1664], ["Ga", 0.6667, 0.1667, 0.1664], ["Ga", 0.8333, 0.5, 0.1664], ["Ga", 0.0, 0.8333, 0.1664], ["Ga", 1.0, 0.3333, 0.1664], ["N", 0.0, 0.5, 0.1801], ["N", 0.1667, 0.8333, 0.1801], ["N", 0.0, 0.0, 0.1801], ["N", 0.1667, 0.3333, 0.1801], ["N", 0.3333, 0.6667, 0.1801], ["N", 0.3333, 0.1667, 0.1801], ["N", 0.5, 0.5, 0.1801], ["N", 0.6667, 0.8333, 0.1801], ["N", 0.5, 0.0, 0.1801], ["N", 0.6667, 0.3333, 0.1801], ["N", 0.8333, 0.6667, 0.1801], ["N", 0.8333, 0.1667, 0.1801], ["Ga", 0.0, 0.5, 0.2219], ["Ga", 0.1667, 0.8333, 0.2219], ["Ga", 0.0, 0.0, 0.2219], ["Ga", 0.1667, 0.3333, 0.2219], ["Ga", 0.3333, 0.6667, 0.2219], ["Ga", 0.3333, 0.1667, 0.2219], ["Ga", 0.5, 0.5, 0.2219], ["Ga", 0.6667, 0.8333, 0.2219], ["Ga", 0.5, 0.0, 0.2219], ["Ga", 0.6667, 0.3333, 0.2219], ["Ga", 0.8333, 0.6667, 0.2219], ["Ga", 0.8333, 0.1667, 0.2219], ["N", 0.1667, 0.6667, 0.2356], ["N", 0.3333, 1.0, 0.2356], ["N", 0.1667, 0.1667, 0.2356], ["N", 0.3333, 0.5, 0.2356], ["N", 0.5, 0.8333, 0.2356], ["N", 0.5, 0.3333, 0.2356], ["N", 0.6667, 0.6667, 0.2356], ["N", 0.8333, 1.0, 0.2356], ["N", 0.6667, 0.1667, 0.2356], ["N", 0.8333, 0.5, 0.2356], ["N", 0.0, 0.8333, 0.2356], ["N", 1.0, 0.3333, 0.2356], ["H", 0.3333, 1.0, 0.2573], ["H", 0.1667, 0.1667, 0.2573], ["H", 0.3333, 0.5, 0.2573], ["H", 0.5, 0.8333, 0.2573], ["H", 0.6667, 0.6667, 0.2573], ["H", 0.6667, 0.1667, 0.2573], ["H", 0.8333, 0.5, 0.2573], ["H", 0.0, 0.8333, 0.2573], ["H", 1.0, 0.3333, 0.2573], ["O", 0.1754, 0.6916, 0.7524], ["Ga", 0.2115, 0.528, 0.8793], ["Ga", 0.1068, 0.5039, 0.7346], ["O", 0.5006, 0.5145, 0.7302], ["O", 0.0046, 0.4945, 0.9593], ["O", 0.1798, 0.3348, 0.7967], ["O", 0.9815, 0.6499, 0.6872], ["O", 0.1445, 0.1536, 0.9174], ["O", 0.9992, 0.4831, 0.6382], ["O", 0.2989, 0.9833, 0.9064], ["O", 0.6976, 0.2377, 0.7729], ["O", 0.9647, 0.18, 0.849], ["O", 0.0374, 0.3084, 0.7387], ["O", 0.9585, 0.374, 0.8008], ["O", 0.4653, 0.2053, 0.8635], ["O", 0.9386, 0.6199, 0.7893], ["Ga", 0.2392, 0.0568, 0.726], ["O", 0.5573, 0.8677, 0.9081], ["O", 0.4083, 0.2832, 0.8116], ["Ga", 0.5267, 0.8195, 0.658], ["Ho", 0.7147, 0.0497, 0.8786], ["O", 0.3089, 0.1567, 0.6398], ["O", 0.2738, 0.2127, 0.7486], ["Ga", 0.3775, 0.9468, 0.828], ["O", 0.1106, 0.0425, 0.8682], ["Ga", 0.908, 0.386, 0.8391], ["Ga", 0.6536, 0.9116, 0.7216], ["O", 0.1981, 0.3445, 0.6396], ["O", 0.1928, 0.3895, 0.9029], ["O", 0.2719, 0.5143, 0.7538], ["O", 0.8222, 0.6536, 0.6369], ["Ga", 0.4711, 0.3647, 0.7054], ["O", 0.3219, 0.353, 0.6851], ["Ga", 0.1938, 0.316, 0.7577], ["O", 0.4709, 0.7914, 0.7338], ["O", 0.6587, 0.9546, 0.684], ["Ga", 0.6533, 0.5853, 0.7546], ["Ga", 0.8646, 0.6757, 0.8923], ["O", 0.5102, 0.1078, 0.8111], ["O", 0.3022, 0.8499, 0.6946], ["Ga", 0.7401, 0.1025, 0.7736], ["O", 0.3481, 0.6553, 0.6385], ["O", 0.3541, 0.7046, 0.9591], ["O", 0.6775, 0.6938, 0.786], ["Ga", 0.0902, 0.2145, 0.8799], ["O", 0.836, 0.5142, 0.9085], ["Ga", 0.8387, 0.5039, 0.707], ["O", 0.6886, 0.3426, 0.6384], ["Ga", 0.5826, 0.6701, 0.8702], ["O", 0.2617, 0.3074, 0.8533], ["Ho", 0.9931, 0.8288, 0.6619], ["O", 0.5276, 0.0062, 0.9614], ["Ga", 0.403, 0.4344, 0.8277], ["O", 0.4543, 0.4707, 0.9579], ["O", 0.6865, 0.8547, 0.637], ["O", 0.4015, 0.6414, 0.8715], ["O", 0.9009, 0.0965, 0.7843], ["Ga", 0.3645, 0.4964, 0.6575], ["O", 0.6482, 0.8308, 0.8474], ["Ga", 0.4011, 0.8062, 0.8856], ["O", 0.3442, 0.9984, 0.7498], ["O", 0.772, 0.871, 0.7436], ["Ga", 0.9956, 0.1587, 0.9417], ["O", 0.8226, 0.6501, 0.7335], ["Ga", 0.1401, 0.9907, 0.9071], ["Ga", 0.6088, 0.2475, 0.838], ["O", 0.6364, 0.1709, 0.9061], ["O", 0.4369, 0.2979, 0.9177], ["O", 0.4732, 0.9496, 0.8605], ["Ga", 0.0383, 0.9045, 0.84], ["Ho", 0.8204, 0.3191, 0.9321], ["O", 0.68, 0.3478, 0.9601], ["Ga", 0.8319, 0.0055, 0.6617], ["O", 0.9718, 0.9965, 0.9613], ["O", 0.7546, 0.2272, 0.8524], ["O", 0.0604, 0.8836, 0.739], ["O", 0.9302, 0.7268, 0.8559], ["Ga", 0.6727, 0.4976, 0.6521], ["O", 0.8244, 0.1611, 0.6383], ["Ga", 0.8413, 0.8281, 0.9454], ["Ho", 0.3724, 0.0385, 0.6681], ["Ga", 0.169, 0.1853, 0.664], ["O", 0.3529, 0.7867, 0.8117], ["O", 0.2269, 0.9793, 0.8283], ["O", 0.6773, 0.8312, 0.9599], ["Ho", 0.4743, 0.2081, 0.7733], ["O", 0.0969, 0.4947, 0.8478], ["Ho", 0.1595, 0.6889, 0.9408], ["Ga", 0.2988, 0.3371, 0.9321], ["O", 0.1759, 0.8332, 0.64], ["Ga", 0.5303, 0.8571, 0.9468], ["O", 0.9602, 0.8409, 0.914], ["O", 0.6618, 0.4589, 0.6905], ["Ga", 0.0065, 0.2251, 0.8117], ["O", 0.6886, 0.6637, 0.9002], ["O", 0.6504, 0.4344, 0.7711], ["O", 0.4835, 0.9566, 0.6403], ["Ga", 0.5223, 0.7815, 0.8165], ["O", 0.9755, 0.1516, 0.6844], ["O", 0.854, 0.3412, 0.692], ["Ga", 0.8442, 0.3252, 0.6528], ["O", 0.4745, 0.6548, 0.6822], ["O", 0.4051, 0.5863, 0.8112], ["O", 0.9995, 0.0208, 0.6394], ["Ga", 0.0074, 0.702, 0.7544], ["Ga", 0.8915, 0.84, 0.7221], ["O", 0.9273, 0.4901, 0.741], ["O", 0.4357, 0.1854, 0.7077], ["Ga", 0.9014, 0.2168, 0.7113], ["Ga", 0.33, 0.8417, 0.7333], ["O", 0.7613, 0.4207, 0.8247], ["Ho", 0.1662, 0.6546, 0.6671], ["O", 0.8456, 0.8581, 0.6864], ["O", 0.858, 0.1812, 0.961], ["O", 0.6413, 0.9217, 0.7903], ["Ga", 0.3926, 0.6031, 0.7194], ["O", 0.1672, 0.0335, 0.6878], ["O", 0.2181, 0.6867, 0.8961], ["O", 0.2119, 0.551, 0.7017], ["O", 0.7998, 0.661, 0.961], ["O", 0.579, 0.5364, 0.8456], ["Ga", 0.7982, 0.8927, 0.7854], ["Ga", 0.3018, 0.1664, 0.844], ["Ho", 0.204, 0.5636, 0.7995], ["Ho", 0.776, 0.6293, 0.819], ["O", 0.5151, 0.4956, 0.6373], ["O", 0.9148, 0.1622, 0.9057], ["O", 0.9196, 0.8709, 0.8102], ["O", 0.1601, 0.3026, 0.96], ["Ga", 0.8219, 0.4236, 0.7801], ["Ga", 0.4627, 0.1527, 0.9025], ["O", 0.149, 0.8473, 0.9618], ["Ho", 0.6336, 0.4828, 0.9335], ["O", 0.7457, 0.0955, 0.7334]]}, "structure_after_r2scan": {"lattice_angstrom": [[9.567, 5.524, 0.0], [-9.567, 5.524, 0.0], [0.0, 0.0, 46.819]], "sites_fractional": [["Ga", 0.0028, 0.4989, 0.599], ["Ga", 0.1731, 0.8359, 0.6005], ["Ga", 0.0033, 0.0055, 0.5994], ["Ga", 0.1701, 0.3339, 0.6004], ["Ga", 0.3376, 0.6653, 0.5988], ["Ga", 0.3321, 0.1672, 0.6009], ["Ga", 0.5037, 0.4994, 0.5977], ["Ga", 0.6727, 0.8345, 0.5981], ["Ga", 0.5015, 0.9933, 0.6013], ["Ga", 0.6696, 0.3306, 0.5982], ["Ga", 0.8351, 0.6655, 0.5977], ["Ga", 0.8347, 0.1636, 0.5988], ["N", 0.1701, 0.6674, 0.5863], ["N", 0.3383, 0.002, 0.5867], ["N", 0.169, 0.1686, 0.5855], ["N", 0.3362, 0.4988, 0.5854], ["N", 0.503, 0.8312, 0.5853], ["N", 0.5021, 0.3307, 0.5859], ["N", 0.6693, 0.6666, 0.5847], ["N", 0.8373, 0.001, 0.5847], ["N", 0.666, 0.1621, 0.5861], ["N", 0.8363, 0.4989, 0.5849], ["N", 0.0043, 0.8359, 0.5868], ["N", 0.0029, 0.332, 0.5858], ["Ga", 0.1671, 0.6671, 0.5442], ["Ga", 0.3345, 0.0007, 0.5448], ["Ga", 0.1672, 0.1673, 0.5441], ["Ga", 0.3332, 0.4996, 0.5438], ["Ga", 0.5003, 0.8335, 0.5439], ["Ga", 0.4997, 0.3322, 0.544], ["Ga", 0.6669, 0.6669, 0.5434], ["Ga", 0.8342, 0.0004, 0.5435], ["Ga", 0.666, 0.1653, 0.5442], ["Ga", 0.8339, 0.4998, 0.5435], ["Ga", 0.0012, 0.8343, 0.5444], ["Ga", 0.0008, 0.333, 0.5441], ["N", 0.0, 0.5, 0.5301], ["N", 0.1667, 0.8333, 0.5301], ["N", 0.0, 0.0, 0.5301], ["N", 0.1667, 0.3333, 0.5301], ["N", 0.3333, 0.6667, 0.5301], ["N", 0.3333, 0.1667, 0.5301], ["N", 0.5, 0.5, 0.5301], ["N", 0.6667, 0.8333, 0.5301], ["N", 0.5, 0.0, 0.5301], ["N", 0.6667, 0.3333, 0.5301], ["N", 0.8333, 0.6667, 0.5301], ["N", 0.8333, 0.1667, 0.5301], ["Ga", 0.0, 0.5, 0.4883], ["Ga", 0.1667, 0.8333, 0.4883], ["Ga", 0.0, 0.0, 0.4883], ["Ga", 0.1667, 0.3333, 0.4883], ["Ga", 0.3333, 0.6667, 0.4883], ["Ga", 0.3333, 0.1667, 0.4883], ["Ga", 0.5, 0.5, 0.4883], ["Ga", 0.6667, 0.8333, 0.4883], ["Ga", 0.5, 0.0, 0.4883], ["Ga", 0.6667, 0.3333, 0.4883], ["Ga", 0.8333, 0.6667, 0.4883], ["Ga", 0.8333, 0.1667, 0.4883], ["N", 0.1667, 0.6667, 0.4747], ["N", 0.3333, 1.0, 0.4747], ["N", 0.1667, 0.1667, 0.4747], ["N", 0.3333, 0.5, 0.4747], ["N", 0.5, 0.8333, 0.4747], ["N", 0.5, 0.3333, 0.4747], ["N", 0.6667, 0.6667, 0.4747], ["N", 0.8333, 1.0, 0.4747], ["N", 0.6667, 0.1667, 0.4747], ["N", 0.8333, 0.5, 0.4747], ["N", 0.0, 0.8333, 0.4747], ["N", 1.0, 0.3333, 0.4747], ["Ga", 0.1667, 0.6667, 0.4329], ["Ga", 0.3333, 1.0, 0.4329], ["Ga", 0.1667, 0.1667, 0.4329], ["Ga", 0.3333, 0.5, 0.4329], ["Ga", 0.5, 0.8333, 0.4329], ["Ga", 0.5, 0.3333, 0.4329], ["Ga", 0.6667, 0.6667, 0.4329], ["Ga", 0.8333, 1.0, 0.4329], ["Ga", 0.6667, 0.1667, 0.4329], ["Ga", 0.8333, 0.5, 0.4329], ["Ga", 0.0, 0.8333, 0.4329], ["Ga", 1.0, 0.3333, 0.4329], ["N", 0.0, 0.5, 0.4192], ["N", 0.1667, 0.8333, 0.4192], ["N", 0.0, 0.0, 0.4192], ["N", 0.1667, 0.3333, 0.4192], ["N", 0.3333, 0.6667, 0.4192], ["N", 0.3333, 0.1667, 0.4192], ["N", 0.5, 0.5, 0.4192], ["N", 0.6667, 0.8333, 0.4192], ["N", 0.5, 0.0, 0.4192], ["N", 0.6667, 0.3333, 0.4192], ["N", 0.8333, 0.6667, 0.4192], ["N", 0.8333, 0.1667, 0.4192], ["Ga", 0.0, 0.5, 0.3774], ["Ga", 0.1667, 0.8333, 0.3774], ["Ga", 0.0, 0.0, 0.3774], ["Ga", 0.1667, 0.3333, 0.3774], ["Ga", 0.3333, 0.6667, 0.3774], ["Ga", 0.3333, 0.1667, 0.3774], ["Ga", 0.5, 0.5, 0.3774], ["Ga", 0.6667, 0.8333, 0.3774], ["Ga", 0.5, 0.0, 0.3774], ["Ga", 0.6667, 0.3333, 0.3774], ["Ga", 0.8333, 0.6667, 0.3774], ["Ga", 0.8333, 0.1667, 0.3774], ["N", 0.1667, 0.6667, 0.3637], ["N", 0.3333, 1.0, 0.3637], ["N", 0.1667, 0.1667, 0.3637], ["N", 0.3333, 0.5, 0.3637], ["N", 0.5, 0.8333, 0.3637], ["N", 0.5, 0.3333, 0.3637], ["N", 0.6667, 0.6667, 0.3637], ["N", 0.8333, 1.0, 0.3637], ["N", 0.6667, 0.1667, 0.3637], ["N", 0.8333, 0.5, 0.3637], ["N", 0.0, 0.8333, 0.3637], ["N", 1.0, 0.3333, 0.3637], ["H", 0.3333, 1.0, 0.3419], ["H", 0.1667, 0.1667, 0.3419], ["H", 0.3333, 0.5, 0.3419], ["H", 0.5, 0.8333, 0.3419], ["H", 0.6667, 0.6667, 0.3419], ["H", 0.6667, 0.1667, 0.3419], ["H", 0.8333, 0.5, 0.3419], ["H", 0.0, 0.8333, 0.3419], ["H", 1.0, 0.3333, 0.3419], ["Ga", 0.9966, 0.4981, 0.9988], ["Ga", 0.1618, 0.8371, 0.9997], ["Ga", 0.9941, 0.9988, 0.0004], ["Ga", 0.1632, 0.3358, 0.9988], ["Ga", 0.3332, 0.672, 0.9992], ["Ga", 0.332, 0.1662, 0.0066], ["Ga", 0.4887, 0.4987, 0.9976], ["Ga", 0.6666, 0.8325, 0.0006], ["Ga", 0.5026, 0.0031, 0.9997], ["Ga", 0.6666, 0.3348, 0.9992], ["Ga", 0.8272, 0.6637, 0.0002], ["Ga", 0.8315, 0.1675, 0.9994], ["N", 0.1643, 0.6683, 0.0128], ["N", 0.3335, 0.0005, 0.0141], ["N", 0.1636, 0.1665, 0.0131], ["N", 0.3275, 0.5017, 0.0129], ["N", 0.5005, 0.834, 0.0139], ["N", 0.4984, 0.336, 0.013], ["N", 0.6578, 0.6612, 0.0135], ["N", 0.83, 0.0011, 0.0142], ["N", 0.6675, 0.1709, 0.0138], ["N", 0.8322, 0.501, 0.0136], ["N", 0.9931, 0.8332, 0.0139], ["N", 0.999, 0.3338, 0.0137], ["Ga", 0.1662, 0.6662, 0.0546], ["Ga", 0.3336, 0.9983, 0.056], ["Ga", 0.1645, 0.1668, 0.0558], ["Ga", 0.3327, 0.5007, 0.0547], ["Ga", 0.5001, 0.833, 0.0553], ["Ga", 0.5022, 0.336, 0.0555], ["Ga", 0.6653, 0.6659, 0.055], ["Ga", 0.8323, 0.0004, 0.0555], ["Ga", 0.6674, 0.1675, 0.0551], ["Ga", 0.834, 0.5004, 0.0551], ["Ga", 0.9988, 0.8329, 0.0553], ["Ga", 0.9997, 0.3337, 0.055], ["N", 0.0, 0.5, 0.0691], ["N", 0.1667, 0.8333, 0.0691], ["N", 0.0, 0.0, 0.0691], ["N", 0.1667, 0.3333, 0.0691], ["N", 0.3333, 0.6667, 0.0691], ["N", 0.3333, 0.1667, 0.0691], ["N", 0.5, 0.5, 0.0691], ["N", 0.6667, 0.8333, 0.0691], ["N", 0.5, 0.0, 0.0691], ["N", 0.6667, 0.3333, 0.0691], ["N", 0.8333, 0.6667, 0.0691], ["N", 0.8333, 0.1667, 0.0691], ["Ga", 0.0, 0.5, 0.1109], ["Ga", 0.1667, 0.8333, 0.1109], ["Ga", 0.0, 0.0, 0.1109], ["Ga", 0.1667, 0.3333, 0.1109], ["Ga", 0.3333, 0.6667, 0.1109], ["Ga", 0.3333, 0.1667, 0.1109], ["Ga", 0.5, 0.5, 0.1109], ["Ga", 0.6667, 0.8333, 0.1109], ["Ga", 0.5, 0.0, 0.1109], ["Ga", 0.6667, 0.3333, 0.1109], ["Ga", 0.8333, 0.6667, 0.1109], ["Ga", 0.8333, 0.1667, 0.1109], ["N", 0.1667, 0.6667, 0.1246], ["N", 0.3333, 1.0, 0.1246], ["N", 0.1667, 0.1667, 0.1246], ["N", 0.3333, 0.5, 0.1246], ["N", 0.5, 0.8333, 0.1246], ["N", 0.5, 0.3333, 0.1246], ["N", 0.6667, 0.6667, 0.1246], ["N", 0.8333, 1.0, 0.1246], ["N", 0.6667, 0.1667, 0.1246], ["N", 0.8333, 0.5, 0.1246], ["N", 0.0, 0.8333, 0.1246], ["N", 1.0, 0.3333, 0.1246], ["Ga", 0.1667, 0.6667, 0.1664], ["Ga", 0.3333, 1.0, 0.1664], ["Ga", 0.1667, 0.1667, 0.1664], ["Ga", 0.3333, 0.5, 0.1664], ["Ga", 0.5, 0.8333, 0.1664], ["Ga", 0.5, 0.3333, 0.1664], ["Ga", 0.6667, 0.6667, 0.1664], ["Ga", 0.8333, 1.0, 0.1664], ["Ga", 0.6667, 0.1667, 0.1664], ["Ga", 0.8333, 0.5, 0.1664], ["Ga", 0.0, 0.8333, 0.1664], ["Ga", 1.0, 0.3333, 0.1664], ["N", 0.0, 0.5, 0.1801], ["N", 0.1667, 0.8333, 0.1801], ["N", 0.0, 0.0, 0.1801], ["N", 0.1667, 0.3333, 0.1801], ["N", 0.3333, 0.6667, 0.1801], ["N", 0.3333, 0.1667, 0.1801], ["N", 0.5, 0.5, 0.1801], ["N", 0.6667, 0.8333, 0.1801], ["N", 0.5, 0.0, 0.1801], ["N", 0.6667, 0.3333, 0.1801], ["N", 0.8333, 0.6667, 0.1801], ["N", 0.8333, 0.1667, 0.1801], ["Ga", 0.0, 0.5, 0.2219], ["Ga", 0.1667, 0.8333, 0.2219], ["Ga", 0.0, 0.0, 0.2219], ["Ga", 0.1667, 0.3333, 0.2219], ["Ga", 0.3333, 0.6667, 0.2219], ["Ga", 0.3333, 0.1667, 0.2219], ["Ga", 0.5, 0.5, 0.2219], ["Ga", 0.6667, 0.8333, 0.2219], ["Ga", 0.5, 0.0, 0.2219], ["Ga", 0.6667, 0.3333, 0.2219], ["Ga", 0.8333, 0.6667, 0.2219], ["Ga", 0.8333, 0.1667, 0.2219], ["N", 0.1667, 0.6667, 0.2356], ["N", 0.3333, 1.0, 0.2356], ["N", 0.1667, 0.1667, 0.2356], ["N", 0.3333, 0.5, 0.2356], ["N", 0.5, 0.8333, 0.2356], ["N", 0.5, 0.3333, 0.2356], ["N", 0.6667, 0.6667, 0.2356], ["N", 0.8333, 1.0, 0.2356], ["N", 0.6667, 0.1667, 0.2356], ["N", 0.8333, 0.5, 0.2356], ["N", 0.0, 0.8333, 0.2356], ["N", 1.0, 0.3333, 0.2356], ["H", 0.3333, 1.0, 0.2573], ["H", 0.1667, 0.1667, 0.2573], ["H", 0.3333, 0.5, 0.2573], ["H", 0.5, 0.8333, 0.2573], ["H", 0.6667, 0.6667, 0.2573], ["H", 0.6667, 0.1667, 0.2573], ["H", 0.8333, 0.5, 0.2573], ["H", 0.0, 0.8333, 0.2573], ["H", 1.0, 0.3333, 0.2573], ["O", 0.1793, 0.6974, 0.7524], ["Ga", 0.2112, 0.5324, 0.8778], ["Ga", 0.1126, 0.5092, 0.7341], ["O", 0.5047, 0.518, 0.7299], ["O", 0.9971, 0.497, 0.9595], ["O", 0.1956, 0.3442, 0.795], ["O", 0.9853, 0.6531, 0.6869], ["O", 0.145, 0.1581, 0.9196], ["O", 0.0018, 0.4861, 0.6384], ["O", 0.2952, 0.996, 0.9041], ["O", 0.7006, 0.2323, 0.7767], ["O", 0.9848, 0.2237, 0.8459], ["O", 0.0485, 0.3136, 0.7378], ["O", 0.9708, 0.3804, 0.7988], ["O", 0.4792, 0.222, 0.8619], ["O", 0.9401, 0.6226, 0.7885], ["Ga", 0.2446, 0.061, 0.7254], ["O", 0.5498, 0.87, 0.909], ["O", 0.4314, 0.309, 0.8091], ["Ga", 0.5297, 0.8232, 0.658], ["Ho", 0.7019, 0.0518, 0.8808], ["O", 0.309, 0.1575, 0.6397], ["O", 0.2866, 0.2214, 0.7473], ["Ga", 0.3677, 0.9513, 0.8297], ["O", 0.0742, 0.0413, 0.871], ["Ga", 0.9192, 0.3693, 0.8383], ["Ga", 0.6588, 0.9169, 0.7214], ["O", 0.2005, 0.3464, 0.6396], ["O", 0.1883, 0.3897, 0.9008], ["O", 0.28, 0.5247, 0.7532], ["O", 0.825, 0.6573, 0.6372], ["Ga", 0.4743, 0.366, 0.7054], ["O", 0.3247, 0.3562, 0.6853], ["Ga", 0.2104, 0.3287, 0.756], ["O", 0.4755, 0.7991, 0.7332], ["O", 0.6631, 0.9587, 0.6838], ["Ga", 0.66, 0.5831, 0.7536], ["Ga", 0.8644, 0.6783, 0.8931], ["O", 0.4972, 0.1083, 0.8112], ["O", 0.3007, 0.8529, 0.6943], ["Ga", 0.7445, 0.0994, 0.7739], ["O", 0.3482, 0.6561, 0.6387], ["O", 0.3466, 0.7031, 0.9595], ["O", 0.6876, 0.6846, 0.786], ["Ga", 0.0855, 0.2183, 0.8788], ["O", 0.828, 0.513, 0.9088], ["Ga", 0.8432, 0.5072, 0.7069], ["O", 0.6924, 0.3462, 0.6384], ["Ga", 0.5879, 0.6837, 0.8714], ["O", 0.2722, 0.3132, 0.8518], ["Ho", 0.9951, 0.8309, 0.662], ["O", 0.5247, 0.006, 0.9619], ["Ga", 0.4164, 0.4523, 0.8275], ["O", 0.4515, 0.468, 0.9586], ["O", 0.6881, 0.8567, 0.6369], ["O", 0.4029, 0.6467, 0.8724], ["O", 0.9037, 0.0914, 0.7842], ["Ga", 0.3667, 0.4992, 0.6577], ["O", 0.6456, 0.8478, 0.8501], ["Ga", 0.395, 0.8081, 0.8861], ["O", 0.3498, 0.0039, 0.7492], ["O", 0.7709, 0.8691, 0.7438], ["Ga", 0.9921, 0.162, 0.9411], ["O", 0.8314, 0.6563, 0.7328], ["Ga", 0.1333, 0.9958, 0.9069], ["Ga", 0.618, 0.2514, 0.8359], ["O", 0.6322, 0.1771, 0.9064], ["O", 0.4373, 0.3086, 0.9163], ["O", 0.4644, 0.9548, 0.8619], ["Ga", 0.0325, 0.9161, 0.8419], ["Ho", 0.8133, 0.3239, 0.9328], ["O", 0.6748, 0.3516, 0.9603], ["Ga", 0.8355, 0.0075, 0.6616], ["O", 0.9626, 0.9969, 0.9611], ["O", 0.7525, 0.2196, 0.8511], ["O", 0.0651, 0.8915, 0.7395], ["O", 0.9327, 0.7347, 0.8571], ["Ga", 0.6755, 0.5002, 0.6522], ["O", 0.8273, 0.1634, 0.6384], ["Ga", 0.8339, 0.827, 0.9448], ["Ho", 0.3716, 0.0391, 0.6676], ["Ga", 0.1713, 0.1879, 0.6641], ["O", 0.3478, 0.7934, 0.8132], ["O", 0.2235, 0.9955, 0.8314], ["O", 0.6703, 0.8288, 0.9601], ["Ho", 0.4828, 0.2115, 0.7722], ["O", 0.1038, 0.5119, 0.846], ["Ho", 0.154, 0.6866, 0.9408], ["Ga", 0.2955, 0.3388, 0.9321], ["O", 0.1773, 0.8361, 0.6402], ["Ga", 0.5231, 0.8552, 0.9474], ["O", 0.963, 0.8376, 0.916], ["O", 0.6658, 0.4626, 0.6906], ["Ga", 0.0202, 0.2335, 0.8076], ["O", 0.6919, 0.6762, 0.9021], ["O", 0.6589, 0.4245, 0.7646], ["O", 0.4845, 0.9582, 0.6405], ["Ga", 0.5205, 0.7951, 0.8188], ["O", 0.9802, 0.1544, 0.6842], ["O", 0.8574, 0.3431, 0.692], ["Ga", 0.847, 0.3273, 0.6529], ["O", 0.4796, 0.6596, 0.682], ["O", 0.4103, 0.6011, 0.8119], ["O", 0.9997, 0.02, 0.6393], ["Ga", 0.0114, 0.7071, 0.7541], ["Ga", 0.8962, 0.8457, 0.7223], ["O", 0.9329, 0.4909, 0.7406], ["O", 0.4387, 0.186, 0.7058], ["Ga", 0.9087, 0.2216, 0.7112], ["Ga", 0.3327, 0.846, 0.7327], ["O", 0.7706, 0.4213, 0.8232], ["Ho", 0.1686, 0.6582, 0.6667], ["O", 0.8496, 0.8621, 0.6866], ["O", 0.8549, 0.1858, 0.9605], ["O", 0.6421, 0.9184, 0.7909], ["Ga", 0.3997, 0.6108, 0.7191], ["O", 0.1684, 0.035, 0.6875], ["O", 0.2135, 0.6862, 0.8965], ["O", 0.2176, 0.5593, 0.7014], ["O", 0.7951, 0.662, 0.9614], ["O", 0.5908, 0.5555, 0.8463], ["Ga", 0.7951, 0.8844, 0.7856], ["Ga", 0.3256, 0.189, 0.8399], ["Ho", 0.2092, 0.5726, 0.799], ["Ho", 0.7884, 0.6306, 0.8202], ["O", 0.5171, 0.4973, 0.6376], ["O", 0.9106, 0.16, 0.9044], ["O", 0.9164, 0.8707, 0.8115], ["O", 0.1556, 0.3119, 0.9597], ["Ga", 0.8283, 0.4237, 0.7796], ["Ga", 0.4606, 0.163, 0.9005], ["O", 0.1548, 0.8494, 0.9619], ["Ho", 0.6302, 0.4871, 0.9335], ["O", 0.7531, 0.1007, 0.7336]]}, "definitions": "The barrier for holes is the channel's valence edge less the insulator's, and that for electrons is the insulator's conduction edge less the channel's. By our own rule, the glass's valence edge passes over one filled level for every 20 anions, which in oxides usually puts it 0.2 to 0.7 eV under the highest, and with nitrogen can put it further. Its conduction edge passes over up to as many empty levels that are spread over fewer than ten atoms.", "run_times": ["r²SCAN and HSE06 on the channel's crystal in our DFT code (4 atoms): 11 s on 16 vCPUs (Intel Xeon).", "melt, quench and vibrations of the glass with PET-MAD, 6 runs (115 atoms): 1,730 to 2,681 s each on 4 vCPUs (AMD EPYC).", "r²SCAN relaxation of the glass in our DFT code, 6 runs (115 atoms): 119 to 554 s each on 16 vCPUs (AMD EPYC, Intel Xeon).", "levels of the glass in our DFT code, once with HSE06 and twice with dielectric-dependent PBE0, 6 runs (115 atoms): 559 to 758 s each on 16 vCPUs (Intel Xeon).", "melt and quench of the insulator on the channel with PET-MAD, 10 runs (302 atoms): 1,164 to 4,135 s each on 16 vCPUs (AMD EPYC).", "r²SCAN relaxation of the stack in our DFT code, 10 runs (392 atoms): 385 to 865 s each on 16 vCPUs (AMD EPYC, Intel Xeon)."]}